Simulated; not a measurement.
{"formula": "Hf3ZrCo4", "space_group": "R-3m", "property": "relaxed structure and formation energy", "method": {"name": "r²SCAN", "program": "dft", "known_error": "On magnetic metals in our tests, it missed measured formation enthalpies by 0.08 eV per atom and volumes by 2% on average. Its competing phases and elements may have used any of our builds. Put on one zero, their energies agreed within 0.13 meV per atom in nine of ten, but about one magnetic run in fifty ended in another state."}, "notes": ["A learned potential took the relaxation's first steps, and DFT finished it. No distortion of lower symmetry was looked for, except any that an order of spins or orbitals brings, so the crystal may be unstable against one.", "The values with spin–orbit coupling rest on a further run, with no atom moved and the spins started along c. All the others leave it out.", "The hull is built from a list of measured and predicted phases of these elements, in the same method. Most of those were relaxed by a learned potential and then loosely by DFT, which in a few left the potential's cell as it was.", "In our tests the cohesive energies of 22 transition metals missed by 0.4 eV per atom on average, and a compound carries its elements' errors in proportion.", "The states at the Fermi level are averaged over about 0.1 eV.", "A label such as Hf1 counts that element's sites, in the structure's order.", "The formation energy is relative to hcp Hf, ω-Zr (lower in r²SCAN than its usual form) and ferromagnetic fcc Co (lower in r²SCAN than its usual form).", "Our list of phases has no other structure of this formula, so none was compared.", "r²SCAN puts the magnetic metals Cr, Fe and Co too low in energy beside many of their compounds, so one that has been made can seem unstable, most of all where that element is among its competing phases. In our tests, the formation energies of CoSb, Co₂P, Zr₂Co, HfCo₂, FeGe, FeSi and Cr₃Si lay about 0.1 to 0.2 eV per atom above measured ones, but those of Pt's alloys with Cr or Fe (CrPt₃, FePt, FePt₃ and Fe₃Pt) lay about as far below.", "r²SCAN can give a metal moments that are too large, or that the real one lacks, and can choose the wrong order."], "structure": {"cell": {"a": 4.493, "c": 22.047}, "sites": [["Hf", "3a", 0, 0, 0], ["Hf", "6c", 0, 0, 0.2506], ["Zr", "3b", 0, 0, 0.5], ["Co", "6c", 0, 0, 0.1243], ["Co", "6c", 0, 0, 0.3744]], "relaxed_in": "r²SCAN", "before_relaxation": {"source": "a calculated one from the Alexandria database", "space_group": "R-3m", "cell": {"a": 4.478, "c": 21.913}, "sites": [["Hf", "3a", 0, 0, 0], ["Hf", "6c", 0, 0, 0.2505], ["Zr", "3b", 0, 0, 0.5], ["Co", "6c", 0, 0, 0.1236], ["Co", "6c", 0, 0, 0.3738]]}}, "values": {"formation_energy_eV_per_atom": -0.387, "energy_above_hull_meV_per_atom": 2, "cohesive_energy_eV_per_atom": 5.85, "band_gap_eV": 0.0, "states_at_fermi_level_per_eV_per_atom": 0.4, "unenhanced_sommerfeld_coefficient_mJ_per_K2_per_mol_of_atoms": 0.94, "density_g_per_cm3": 11.14, "volume_Å3_per_atom": 16.06, "magnetic_order": "ferromagnetic", "kind_of_order_is_decided_in_this_method": true, "net_moment_μB_per_formula_unit": 3.88, "formation_energy_with_spin_orbit_eV_per_atom": -0.395, "band_gap_with_spin_orbit_eV": 0.0, "states_at_fermi_level_with_spin_orbit_per_eV_per_atom": 0.38, "dimensions_of_bonding": 3, "is_polar": false, "nearest_neighbours_Å": {"Hf–Co": 2.73, "Zr–Co": 2.76}, "neighbours": {"Hf1": "8 Co (2 at 2.74 and 6 at 2.75 Å) and 6 Hf at 3.17 Å", "Hf2": "8 Co (1 at 2.73, 6 at 2.75 and 1 at 2.78 Å), 3 Hf at 3.17 Å and 3 Zr at 3.19 Å", "Zr": "8 Co (6 at 2.76 and 2 at 2.77 Å) and 6 Hf at 3.19 Å", "Co1": "5 Hf (1 at 2.74, 3 at 2.75 and 1 at 2.78 Å), 3 Zr at 2.76 Å and 6 Co (3 at 3.18 and 3 at 3.20 Å)", "Co2": "7 Hf (1 at 2.73 and 6 at 2.75 Å), 1 Zr at 2.77 Å and 6 Co (3 at 3.16 and 3 at 3.18 Å)"}, "lowest_mixture_of_other_formulas": [{"formula": "HfCo", "space_group": "Pm-3m", "share_of_atoms": 0.75, "formation_energy_eV_per_atom": -0.412, "structure_is_from": "the Materials Project"}, {"formula": "ZrCo", "space_group": "Pm-3m", "share_of_atoms": 0.25, "formation_energy_eV_per_atom": -0.318, "structure_is_from": "the Materials Project"}], "energy_above_that_mixture_meV_per_atom": 2}, "run_times": {"relaxation_and_ground_state": ["The learned potential PET-OMat, first guess at the structure, which DFT may not use (8 atoms): 11 s on 4 vCPUs (AMD EPYC).", "r²SCAN single point, 6 runs (8 atoms): from 7 s (392 k-points, light settings) to 16 s (392 k-points, spin-polarised, light settings) on 4 vCPUs (AMD EPYC), summing to 73 s.", "r²SCAN single point, 14 runs (spin-polarised): from 11 s (16 atoms, 196 k-points, light settings) to 59 s (16 atoms, 336 k-points) on 16 vCPUs (AMD EPYC), summing to 5.0 min.", "r²SCAN relaxation, 2 runs (spin-polarised): 19 s (8 atoms, 338 k-points, 5 steps) and 1.7 min (16 atoms, 336 k-points, 4 steps) on 16 vCPUs (AMD EPYC).", "r²SCAN single point with band energies (8 atoms, 864 k-points, bands at 180 k-points, spin-polarised): 26 s on 16 vCPUs (AMD EPYC).", "r²SCAN single point with density of states (8 atoms, 196 k-points, 1,568-point k-mesh for the density of states, spin-polarised): 16 s on 16 vCPUs (AMD EPYC).", "r²SCAN+SOC single point with density of states (8 atoms, 196 k-points, 1,568-point k-mesh for the density of states): 36 s on 16 vCPUs (AMD EPYC).", "Together these used 2.3 vCPU-hours."]}}